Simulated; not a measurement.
{"formula": "Y2CuZn", "space_group": "P4/mmm", "property": "optical response and colour of a metal", "method": {"name": "r²SCAN", "program": "dft", "known_error": "In our tests on 21 metals, its reflectance near 633 nm missed the measured one by 4 percentage points in the median, but by 19 to 28 in copper, TiN and AuAl₂, and in an earlier test by 38 in VN."}, "notes": ["The spectrum is that of independent particles, without local fields or spin–orbit coupling. The free electrons' damping isn't calculated, but taken as 0.1 eV. The transitions between bands are smeared by 0.1 eV, and their lifetimes, which would smooth peaks and dips, are left out.", "A reflectance is a flat surface's at normal incidence, and the colour is that of its mirror reflection in daylight. They and ε are means over polarisations. The film is free-standing and has that mean ε, and the sunlight is AM1.5G. The sphere is far smaller than the wavelength, and a value for a range is a mean over photon energy. The dip is the lowest clear local minimum from 390 to 750 nm, and its place is only rough.", "r²SCAN puts the filled d bands of Cu too high, so any transitions from them begin too low, in a true metal by some tenths of an eV.", "The lowest plasmon is taken as the first energy at which ε₁ rises through zero with an ε₂ under 2, or under 5 if that zero is sharp. The strongest peak of energy loss can lie far higher. Over 8 eV ε₁ often grazes zero, so the plasmon can be many eV wide, and another zero could have counted. Its energy hasn't been tested against measurement."], "caution": "The crystal's structure or ground state is in some doubt; see the notes after the results.", "structure": {"cell": {"a": 3.508, "c": 7.045}, "sites": [["Y", "2g", 0, 0, 0.2422], ["Cu", "1c", 0.5, 0.5, 0], ["Zn", "1d", 0.5, 0.5, 0.5]], "relaxed_in": "r²SCAN", "starting_structure": "a calculated one from the Alexandria database"}, "values": {"unscreened_plasma_energy_of_free_electrons_eV": 4.2, "least_unscreened_plasma_energy_over_polarisations_eV": 4.1, "polarisation_of_plasmon_and_onset": "none, as they are those of the mean ε", "lowest_plasmon_eV": 12.24, "interband_onset_eV": null, "reflectance_percent": {"450 nm": 40, "550 nm": 44, "633 nm": 48, "650 nm": 48}, "permittivity_at_633_nm": {"ε1": -1.4, "ε2": 12}, "dip_in_reflectance": {"wavelength_nm": 410, "reflectance_percent": 38}, "interband_ε2": {"0.5 eV": 45, "0.75 eV": 37, "1 eV": 34, "1.25 eV": 18, "1.5 eV": 12, "2 eV": 12, "3 eV": 9.5, "5 eV": 6.4}, "plasmonic_quality_−ε1/ε2_at_633_nm": 0.11, "colour_CIELAB": {"L*": 73, "a*": 2, "b*": 5, "C*": 6}, "sunlight_absorbed_by_an_opaque_piece_percent": 44, "daylight_through_a_10_nm_film_percent": 38, "width_of_hyperbolic_range_eV": 0.0, "absorption_of_a_small_sphere_in_water_um2_per_um3": {"400 to 700 nm": 21, "700 to 1350 nm": 8.2}, "mean_interband_ε2_from_800_to_2500_nm": 29}, "ground_state": {"method": "r²SCAN", "program": "dft", "energy_above_hull_meV_per_atom": 13, "magnetic_order": "none"}, "notes_on_the_results": {"notes": ["The free electrons' plasma energy is 4.20 eV (4.2 across c and 4.1 along c). The mean ε₁ first rises through zero at 2.32 eV, but with an ε₂ of 11 that is too damped to count as a plasmon. The lowest zero that is sharp, or has little loss, is the plasmon at 12.24 eV.", "Up to 8 eV, the mean ε₂ of the transitions between bands has a local peak of 12 at 3.7 eV. It is already over 1 at 0.3 eV, the lowest energy that is looked at, so no onset is given. A clear window, in which it stays under 1 just above the plasmon, is looked for only where the plasmon lies under 5 eV.", "The absorption of a small sphere of it in water has no strong, clear peak between 0.5 and 5 eV, but rises to 83 μm² per μm³ by 5 eV. The sphere's plasmon needs ε₁ near −3.5 and a small ε₂.", "From 2.53 eV to 2.64 eV, ε₁ is negative for one polarisation and positive for another. But to count as hyperbolic it has to be larger in size than ε₂ in both, and no such range is 0.05 eV wide. Within that stretch it comes nearest at 2.60 eV, where ε is 0.90 + 10i across c and −0.06 + 10i along c.", "The remaining notes are on the crystal's structure and ground state.", "Learned potentials relaxed some other structures of this formula and put them higher, and DFT didn't calculate them, so one may still be lower."]}, "run_times": {"this_property": ["r²SCAN single point with independent-particle optics (4 atoms, 648 k-points, 324-point k-mesh for the optics, 64 bands, k·p interpolation between the k-points): 30 s on 4 vCPUs (AMD EPYC)."]}}